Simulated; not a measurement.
{"formula": "Pr6Fe13Zn", "space_group": "I4/mcm", "property": "orbital make-up of the electronic states", "method": {"name": "r²SCAN, with Löwdin's projections of the states", "program": "our DFT code", "known_error": "In our tests on 61 crystals, our DFT code and VASP agreed within 0.05 eV on a centre and 1 point on a share nine times in ten, but another choice of orbitals often changes a share by 10 to 60% of itself, and typically moves a centre by 0.1 eV, or by 0.3 for an early metal's d and 0.7 for a metal's p."}, "notes": ["Our DFT code projects the states on free atoms' orbitals, made orthogonal by Löwdin's method, and our own script averages over energy, so counts and shares are approximate.", "A shell's centre is the mean energy of the middle 80% of its filled states, over all its element's atoms, and its marks are the means around their 10% and 90% points. Its count includes its share of the bonds, so a formally empty shell has one too.", "In our tests against measurement (in arXiv:1505.05245 and arXiv:2007.11150), r²SCAN put the d states of Zn and Cd 1.6 to 3.2 eV too high.", "Energies are from the Fermi level, and states are counted down to −12 eV, or −17 for Pr 5d and Zn 3d. A shell may have gaps between its marks, so its centre is a mean and needn't be a level. Weight in a distant band can pull a mark far out, and the centre too.", "Densities of states are of both spins, and are converged to about 5%, except beside narrow peaks and in dips. Those at the Fermi level are averaged over about 0.1 eV, so beside a steep edge they take in its tail.", "The rest of the states lies in shells that aren't named, such as most elements' outer s, or in no orbital, as between the atoms. Most metals' empty p shells aren't projected on, so their neighbours' counts and shares take in part of that weight.", "The d shell of Pr is wide enough to take in part of the neighbours' states, so its weight in the filled states and at the Fermi level can be too high.", "The remaining notes are on the crystal's structure and ground state.", "Pr is calculated as trivalent, with its 4f electrons held in the core, so their moment and levels are left out. Its PAW file is pslibrary's, regenerated with an added f projector that was set by agreement with VASP.", "r²SCAN puts the magnetic metals Cr, Fe and Co too low in energy beside many of their compounds, so one that has been made can seem unstable, most of all where that element is among its competing phases.", "r²SCAN can give a metal moments that are too large, or that the real one lacks, and can choose the wrong order."], "caution": "The crystal's structure or ground state is in some doubt; see the notes after the results.", "structure": {"cell": {"a": 8.152, "c": 23.07}, "sites": [["Pr", "8f", 0, 0, 0.1108], ["Pr", "16l", 0.1625, 0.6625, 0.19], ["Fe", "4d", 0, 0.5, 0], ["Fe", "16k", 0.0676, 0.2076, 0], ["Fe", "16l", 0.1142, 0.6142, 0.4067], ["Fe", "16l", 0.1777, 0.6777, 0.0588], ["Zn", "4a", 0, 0, 0.25]], "relaxed_in": "r²SCAN", "starting_structure": "a calculated one from the Materials Project"}, "values": {"filled_shells": {"Pr 5d": {"electrons_per_atom": 2.5, "centre_eV": -1.37, "lower_mark_eV": -3.8, "upper_mark_eV": -0.3}, "Fe 3d": {"electrons_per_atom": 6.7, "centre_eV": -2.55, "lower_mark_eV": -4.4, "upper_mark_eV": -0.9}, "Zn 3d": {"electrons_per_atom": 9.9, "centre_eV": -6.99, "lower_mark_eV": -7.1, "upper_mark_eV": -6.9}}, "states_at_the_fermi_level_per_eV_per_atom": 0.89, "mean_states_per_eV_per_atom_in_ranges_from_the_fermi_level": {"−1.5 to 0 eV": 1.23, "−0.3 to 0 eV": 0.77, "0 to 0.3 eV": 0.8, "0 to 1.5 eV": 0.93}, "shares_at_the_fermi_level_percent": {"Fe 3d": 42, "Pr 5d": 36, "the rest": 21}, "states_at_the_fermi_level_per_eV_per_atom_of_its_element": {"Pr 5d": 1.07, "Fe 3d": 0.58, "Zn 3d": 0.01}}, "ground_state": {"method": "r²SCAN", "program": "our DFT code", "energy_above_hull_meV_per_atom": 38, "magnetic_order_without_4f_moments": "antiferromagnetic", "kind_of_order_is_decided_in_this_method": false}, "notes_on_the_results": {"notes": ["Within 1.5 eV of the Fermi level the density of states, per eV and atom and averaged over about 0.1 eV, is highest (1.69) at −1.45 eV. Within 1.5 eV of the Fermi level it is lowest (0.64) at +0.65 eV.", "The remaining notes are on the crystal's structure and ground state.", "The magnetic order is undecided, since the lowest states are too close to rank with confidence."]}, "run_times": {"this_property": ["Our DFT code, r²SCAN single point with density of states (80 atoms, 75 k-points, 192-point k-mesh for the density of states, spin-polarised): 68 min on 16 vCPUs (Intel Xeon)."]}}